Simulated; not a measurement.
{"formula": "TlAsS2O8", "space_group": "R-3", "property": "effective masses", "method": {"name": "r²SCAN without spin–orbit coupling or phonons, as the bare bands' conductivity masses, averaged over each edge's carriers at 300 K", "program": "The DFT code and BoltzTraP2 26.3.1", "known_error": "Without spin–orbit coupling, masses in compounds of Tl, Pb, Bi, Po or At can be far off, and in our tests on two lead chalcogenides were about four times the measured ones or more."}, "notes": ["A carrier's mass is the harmonic mean over directions.", "The distance to the next band is the least at one k-point, among the states within 0.1 eV of the edge.", "Spin–orbit coupling on its heavy atoms can change the masses markedly.", "The remaining notes are on the crystal's structure and ground state.", "The gap in r²SCAN is typically 20 to 30% too narrow, by our tests.", "With spin–orbit coupling a gap in r²SCAN is usually too narrow, so it needn't be nearer the real one than the gap without."], "structure": {"cell": {"a": 4.907, "c": 24.987}, "sites": [["Tl", "3a", 0, 0, 0], ["As", "3b", 0, 0, 0.5], ["S", "6c", 0, 0, 0.2379], ["O", "6c", 0, 0, 0.2961], ["O", "18f", 0.0132, 0.293, 0.2176]], "relaxed_in": "r²SCAN", "starting_structure": "a calculated one from the Alexandria database"}, "values": {"electron_mass_mₑ": 2.8, "electron_masses_by_direction_mₑ": {"in the ab plane": 3.3, "along c": 2.2}, "electron_density_of_states_mass_mₑ": 5.9, "effective_density_of_conduction_states_at_300_K_per_cm3": 3.6e+20, "conduction_bottom_at": "Γ", "distance_to_the_next_conduction_band_eV": 0.0, "hole_mass_mₑ": 2.2, "hole_masses_by_direction_mₑ": {"in the ab plane": 3.0, "along c": 1.4}, "hole_density_of_states_mass_mₑ": 2.0, "effective_density_of_valence_states_at_300_K_per_cm3": 7.1e+19, "valence_top_at": "Γ", "distance_to_the_next_valence_band_eV": 1.03}, "ground_state": {"method": "r²SCAN", "program": "dft", "energy_above_hull_meV_per_atom": 45, "magnetic_order": "none"}, "run_times": {"this_property": ["r²SCAN single point with band energies (12 atoms, 64 k-points, bands at 58 k-points): 15 s on 4 vCPUs (Intel Xeon).", "r²SCAN single point with band energies, 4 runs (12 atoms, 64 k-points): from 12 s to 21 s (both of those: bands at 320 k-points) on 16 vCPUs (Intel Xeon), summing to 66 s.", "BoltzTraP2, band interpolation and Boltzmann transport (12 atoms, 4 bands, 595 irreducible k-points): 9 s on 4 vCPUs (AMD EPYC).", "Together these used 19 vCPU-minutes."]}}